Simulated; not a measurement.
{"formula": "MoC", "space_group": "P6_3/mmc", "property": "relaxed structure and ground state", "method": {"name": "optB86b-vdW", "program": "VASP 6.6.1", "in_general": "The crystal is relaxed with density functional theory in VASP, a plane-wave PAW code, using optB86b-vdW, a nonlocal van der Waals functional, with spin. DFT starts from a learned potential's guess (PET-MAD or PET-OMat) where that lies near the starting structure, and from the starting structure too where the guess goes far. A few collinear magnetic orders are tried wherever a moment survives, and the relaxation keeps the starting symmetry unless such an order lowers it. All this is at 0 K, for perfectly ordered crystals, without zero-point energy, spin–orbit coupling or a Hubbard U. VASP gives the energies, forces and stresses, and our own optimiser moves the atoms and the cell, with the stress corrected for the finite cutoff."}, "structure": {"cell": {"a": 3.004, "c": 10.677}, "sites": [["Mo", "4f", "1/3", "2/3", 0.6201], ["C", "2a", 0, 0, 0], ["C", "2c", "1/3", "2/3", 0.25]], "relaxed_in": "optB86b-vdW", "starting_structure": "a calculated one from the Materials Project", "before_relaxation": {"space_group": "P6_3/mmc", "cell": {"a": 2.993, "c": 10.93}, "sites": [["Mo", "4f", "1/3", "2/3", 0.6212], ["C", "2a", 0, 0, 0], ["C", "2c", "1/3", "2/3", 0.25]]}}, "values": {"volume_Å3_per_atom": 10.43, "density_g_per_cm3": 8.6, "formation_energy_eV_per_atom": 0.004, "band_gap_eV": 0.0, "magnetic_order": "none"}, "notes_on_the_results": {"notes": ["Relaxed MoC: space group P6_3/mmc, 8 atoms in the primitive cell, 10.43 Å³ per atom, 8.60 g/cm³", "Neighbours: Mo has 6 C (3 at 2.16 and 3 at 2.22 Å) and 10 Mo (1 at 2.77, 6 at 3.00 and 3 at 3.10 Å) [MoC₆ octahedron, angles 85 to 93°]. C1 has 6 Mo at 2.16 Å. C2 has 6 Mo at 2.22 Å.", "DFT ends in this structure both from the starting structure and from a learned potential's guess.", "Formation energy: 0.004 eV per atom, from bcc Mo (space group Im-3m) and graphite (space group P6_3/mmc).", "Magnetism: no moments. No lower state came from starting with parallel spins.", "Band gap (optB86b-vdW): none, so it is a metal. The density of states at the Fermi level, averaged over about 0.1 eV, is 0.69 per eV per atom."]}, "run_times": {"this_calculation": ["The learned potential PET-MAD, first guess at the structure, which DFT may not use (8 atoms): 12 s on 4 vCPUs (AMD EPYC).", "VASP, optB86b-vdW single point, 5 runs (8 atoms): from 23 s (363 k-points, light settings) to 50 s (676 k-points) on 16 vCPUs (AMD EPYC), summing to 3.0 min.", "The learned potential PET-OMat, finite-difference Hessian to precondition DFT's relaxation, 3 runs (8 atoms): 9 to 11 s each on 4 vCPUs (AMD EPYC), summing to 30 s.", "VASP, optB86b-vdW relaxation, 3 runs (8 atoms): from 86 s (98 k-points, 3 steps) to 3.1 min (676 k-points, 5 steps) on 16 vCPUs (AMD EPYC), summing to 6.9 min.", "VASP, optB86b-vdW single point with band energies (8 atoms, 676 k-points, bands at 124 k-points): 1.9 min on 16 vCPUs (AMD EPYC).", "Together these used 3.2 vCPU-hours."]}}